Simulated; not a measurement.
{"formula": "Sr2YbTaO6", "space_group": "P2_1/c", "property": "surface energy and band edges", "of": {"face": "(0 1 0)", "termination": "O, with O at 0.14 Å and SrO at 1.16 Å beneath it as cut"}, "method": {"name": "r²SCAN on a slab", "program": "dft", "known_error": "Magnets with a gap are untested, and on ten faces of other crystals ionisation energies were on average 0.8 eV too low in r²SCAN and 0.4 eV off in HSE06, and up to 1.7 and 1.1 too low."}, "notes": ["The slab was started in the crystal's magnetic order, and no other was tried at the face.", "Its f electrons can settle in other orbitals than the crystal's, which isn't checked directly. In our tests that moved a metal's surface energy by about 0.1 J/m², and made an oxide's far too high.", "The band edges are the crystal's own, and leave out the face's states in the gap.", "The moments are sizes, for each element's outermost atoms, however deep those lie. Each is within a sphere whose radius is about 0.4 of its atom's shortest bond, so a change in that bond at the face changes the value by that alone.", "The cut breaks 12.7 Sr–O (2.65 to 2.79 Å), 4.2 Ta–O (2.00 Å) and 4.2 Yb–O (2.20 Å) bonds per nm², besides 4.2 Sr–O (3.27 Å) contacts, for the two new faces together.", "The slab's atoms weren't shaken in DFT, so any distortion that orders the orbitals at the face may have been missed. In our tests with a U on six faces whose ions have a choice of orbitals, shaking lowered two surface energies, by 12 and 23%.", "The slab is bare and stoichiometric. A learned potential (PET-OMat) chose its cut and starting positions, from which r²SCAN relaxed it, with its middle held. A reconstruction may have been missed.", "The remaining notes are on the crystal's structure and ground state.", "r²SCAN binds trivalent Yb too weakly, by about 0.6 eV for each Yb atom beyond its usual error, and divalent YbCl₂ by 0.4, in our tests against measurement. It also puts Yb's filled 4f levels too high, which narrows the gap of a compound of divalent Yb or closes it.", "Beside the open 4f shell of trivalent Ce, Eu or Yb, the gap in r²SCAN usually opens at the 4f levels, and was 4 to 8 times too narrow in our tests on five oxides.", "With spin–orbit coupling a gap in r²SCAN is usually too narrow, so it needn't be nearer the real one than the gap without.", "r²SCAN can choose the wrong magnetic order, or give one to a crystal that really has none."], "caution": "Some of these results are doubtful; see the notes after them.", "values": {"surface_energy_J_per_m2": 1.32, "ionisation_energy_eV": 5.78, "electron_affinity_eV": 4.77, "gap_at_face_eV": 0.75, "filled_surface_states_above_valence_top_eV": 0.26, "tensile_surface_stress_averaged_over_directions_N_per_m": 1.0, "outer_atoms_move_out_from_slab_middle_A": {"O": -0.36}, "moment_within_spheres_of_topmost_atoms_μB": {"Yb": 0.86}, "their_moment_within_spheres_in_the_crystal_μB": {"Yb": 0.94}}, "structure": {"cell": {"a": 5.789, "b": 5.831, "c": 10.049, "beta": 125.38}, "sites": [["Sr", "4e", 0.2427, 0.0326, 0.7499], ["Yb", "2a", 0, 0, 0], ["Ta", "2d", 0.5, 0, 0.5], ["O", "4e", 0.1897, 0.2025, 0.4618], ["O", "4e", 0.258, 0.7266, 0.4575], ["O", "4e", 0.3393, 0.0215, 0.2633]], "relaxed_in": "r²SCAN", "starting_structure": "a calculated one from the Materials Project", "slab": {"atoms": 120, "thickness_A": 17.5, "surface_cell": {"a": 8.19, "b": 11.58, "gamma": 90.2}}}, "ground_state": {"method": "r²SCAN", "program": "dft", "energy_above_hull_meV_per_atom": 0, "magnetic_order": "antiferromagnetic", "kind_of_order_is_decided_in_this_method": false}, "notes_on_the_results": {"notes": ["A calculation of the band edges in HSE06 failed.", "The surface stress isn't converged with thickness: a thinner slab gives 0.7 N/m.", "The values leave out spin–orbit coupling, which takes the crystal's gap from 1.01 to 0.82 eV, and can move both band edges.", "The remaining notes are on the crystal's structure and ground state.", "Learned potentials relaxed some other structures of this formula and put them higher, and DFT didn't calculate them, so one may still be lower.", "The magnetic order is undecided, since the states that were compared may fill their orbitals differently.", "The ground state's band edges weren't searched for again with spin–orbit coupling, so its gap with that may be too wide."]}, "run_times": {"this_property": ["The learned potential PET-OMat, first guess at the structure, which DFT may not use (40 atoms): 13 s on 4 vCPUs (AMD EPYC).", "The learned potential PET-OMat, screening and relaxations of candidate slabs, 4 runs: from 1.7 min (at most 96 atoms, 1 face) to 12 min (at most 200 atoms, 9 faces) on 16 vCPUs (AMD EPYC), summing to 21 min.", "r²SCAN single point, 14 runs (spin-polarised): from 42 s (40 atoms, 6 k-points, cell with vacuum) to 9.2 min (120 atoms, 15 k-points, cell with vacuum) on 16 vCPUs, summing to 50 min.", "r²SCAN relaxation in a fixed cell, 6 runs (spin-polarised, cell with vacuum): from 87 s (40 atoms, 6 k-points, 8 steps) to 8.3 min (120 atoms, 6 k-points, 7 steps) on 16 vCPUs (AMD EPYC), summing to 30 min.", "r²SCAN single point with band energies, 4 runs (spin-polarised): from 38 s (40 atoms, 18 k-points, bands at 1 k-point) to 16 min (120 atoms, 15 k-points, bands at 22 k-points, cell with vacuum) on 16 vCPUs (AMD EPYC), summing to 40 min.", "HSE06 single point with band energies (40 atoms, 18 k-points, bands at 6 k-points, spin-polarised): 35 min on 32 vCPUs (Intel Xeon).", "HSE06 single point, with its SCF unconverged, 4 runs (80 atoms, spin-polarised, cell with vacuum): from 19 min (6 k-points) to 39 min (4 k-points) on 32 vCPUs (AMD EPYC), summing to 1.9 h.", "HSE06 single point, with its SCF unconverged, 2 runs (40 atoms, 6 k-points, spin-polarised, cell with vacuum): 5.8 to 10 min each on 16 vCPUs (AMD EPYC).", "Together these used 123 vCPU-hours.", "These runs were for 3 cuts of its faces together."]}}